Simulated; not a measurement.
{"material": "amorphous SiO₂/largely crystalline HfO₂ with an oxide layer of 75% Ta and 25% Gd", "family": "dipole layers between amorphous silica and largely crystalline hafnia", "design": {"dopant": "Gd", "codopant": "Ta", "share": 75}, "added_cations_1e14_per_cm2": {"Gd": 1.81, "Ta": 5.44}, "method": "Learned potentials made this structure. NEP89 quenched the two films, and PET-MAD relaxed them, and then, with every mass set to 25 u, melted the middle of the stack at 5000 K, held it at 3200 K for 4.5 ps, cooled it to 1400 K in 9 ps and then to 100 K, and relaxed it. r²SCAN in VASP at 420 eV (PAW, Γ point, dipole correction) then relaxed it for up to 12 steps, towards 0.12 eV/Å. Atoms tagged 0 stayed where the potentials put them, and those tagged 2 moved as one body. A threshold shift is the vacuum step of a blank, which is the same stack with a layer of HfO₂, less this stack's. The learned potential is poor for open 4f shells, so it melted Y in place of Gd, and only the DFT relaxation tells the two apart. There Gd is trivalent, with its 4f electrons held in the core, so their levels are left out of the gap. Our DFT code has no PAW file of Eu, Gd or Yb with 4f in the core, so VASP calculated these cells. The undoped ones are our DFT code's.", "check_against_measurements": "This method missed its check: for six elements, differences between mean shifts were 0.32 V off, where 0.25 was allowed and predicting no change gives 0.44. That supports a large change's direction, and not its size. The other quantities are unchecked. Measured with Gd alone, in other stacks: about −0.35 V from a cap of unknown dose, though +0.11 V without the gate's silicon overlayer (Caraveo-Frescas et al., Applied Physics Letters, 2012).", "limits": "There is no silicon channel, gate metal or fixed charge, and the layer was put at the interface by hand. The potentials have no explicit long-range electrostatics. PET-MAD's energies favour large dipoles more than r²SCAN's do, so it probably exaggerates differences between layers. The slab's free faces can set its gap. The melt's height is fixed by an assumed volume for each oxide, which the added thickness mostly repeats.", "note": "This is one small glass. Its step scatters from glass to glass by 0.6 to 1.2 V, depending on the layer, so only the mean of many is a prediction. A state's shares are of its weight inside VASP's PAW spheres, and another division would give other shares.", "zero_of_the_shifts": "The blank only adds HfO₂ to HfO₂, which should shift nothing, yet its vacuum step lies 0.26 ± 0.05 V from that of the stack with no layer, for an unknown cause. So the zero of these shifts is unsure by about that much, and those from the blank were mostly more negative than the measured ones. This layer's mean shift is negative from the blank and positive from the stack with no layer, so the calculation doesn't show which way it moves a threshold.", "threshold_shift_of_all_cells_V": {"mean": -0.2, "standard_error": 0.069, "cells": 125, "mean_from_the_stack_with_no_layer": 0.067}, "r2SCAN": {"vacuum_step_hafnia_less_silica_eV": -1.144, "slab_gap_eV": 4.026, "highest_filled_state_shares": {"Si": 0.0, "O": 0.95, "Hf": 0.02, "Ta": 0.03, "Gd": 0.0}, "lowest_empty_state_shares": {"Si": 0.0, "O": 0.09, "Hf": 0.13, "Ta": 0.74, "Gd": 0.03}, "threshold_shift_V": -0.396, "largest_force_left_eV_per_angstrom": 0.259, "dopants": {"Gd": {"effective_coordination_number": 5.61, "oxygen_bond_angstrom": 2.309, "share_of_its_oxygens_on_Si": 0.55, "share_of_its_oxygens_on_Hf": 0.27}, "Ta": {"effective_coordination_number": 4.84, "oxygen_bond_angstrom": 1.936, "share_of_its_oxygens_on_Si": 0.21, "share_of_its_oxygens_on_Hf": 0.5}}, "Si_O_Si_bridges": 44, "oxygens_on_one_Si": 8, "O_O_bonds": 0}, "structure_from_the_learned_potentials": {"cell_angstrom": [10.5, 10.5, 30.0], "elements": "Si O Si O O O O Si Si Si O Si Si O O O O O Si O O O Si Si O O Si O O Si Si O Si O O O O O Si O O Si O O O O O Si Si O O O O Si Si O O O O O O Si Si O O O O Si O Si O O O Hf Hf O Hf Hf O Hf Hf O O O O O O O O O Hf Hf Hf O O O O O O O Hf Hf Hf Hf O O O O Hf O O O Hf O O Hf O O O O O Hf O O O O O Hf O O O O Hf O Hf Hf Hf Hf O O O O O Hf O O Ta O O Ta O Ta O O Ta O O O O O O O Gd Ta O O O Ta Gd O", "tags": "11111001000011011001110101010110000100111000010100101100000111001011101122211121121121111122211112121112121211111212221211212212111211111211122111111111111111111111111111", "positions_angstrom": [[6.952, 5.31, 9.665], [8.49, 1.249, 12.004], [1.47, 4.153, 10.58], [5.105, 0.606, 16.281], [7.127, 0.89, 9.6], [4.228, 0.771, 6.111], [3.615, 0.023, 8.465], [9.828, 6.26, 10.206], [8.544, 1.323, 6.227], [1.654, 8.799, 6.731], [7.317, 7.693, 6.208], [6.32, 3.353, 6.263], [6.078, 7.978, 13.604], [7.225, 3.707, 9.701], [10.498, 6.438, 8.652], [2.199, 6.645, 12.886], [8.29, 5.768, 10.474], [3.289, 8.769, 6.562], [4.272, 9.977, 7.08], [4.888, 7.207, 12.805], [0.662, 0.611, 12.317], [7.446, 7.724, 12.73], [1.027, 1.058, 5.942], [6.408, 2.347, 9.331], [3.034, 5.487, 8.128], [5.107, 2.401, 10.383], [7.544, 6.204, 6.85], [9.819, 7.526, 11.24], [8.376, 9.32, 8.091], [4.736, 2.288, 11.959], [7.458, 1.585, 13.205], [3.107, 3.1, 7.237], [0.102, 6.146, 7.072], [7.594, 2.522, 5.678], [7.888, 10.376, 5.811], [7.793, 3.167, 13.368], [9.104, 5.886, 6.543], [1.35, 9.315, 8.273], [1.83, 1.428, 11.59], [9.62, 10.442, 10.168], [0.317, 5.203, 10.919], [2.081, 4.222, 7.772], [1.308, 1.248, 7.548], [0.946, 4.78, 6.765], [2.177, 1.953, 5.164], [1.372, 2.963, 11.644], [8.712, 1.345, 7.871], [3.393, 7.63, 12.222], [7.343, 9.203, 6.811], [6.665, 4.953, 6.27], [5.883, 1.455, 12.736], [1.139, 9.95, 5.684], [3.105, 9.113, 12.74], [3.723, 5.814, 9.733], [8.544, 0.18, 8.995], [5.803, 9.532, 7.203], [6.145, 2.661, 7.741], [0.892, 7.412, 6.422], [7.179, 6.339, 8.429], [4.448, 3.603, 12.9], [1.287, 3.639, 9.062], [9.673, 0.192, 11.802], [2.012, 0.276, 8.659], [4.918, 3.121, 5.426], [2.984, 4.704, 10.662], [10.025, 1.533, 5.582], [1.863, 0.879, 10.1], [9.067, 7.892, 12.655], [5.336, 5.529, 9.887], [3.613, 2.255, 5.937], [3.423, 7.217, 10.57], [3.353, 1.369, 12.236], [2.068, 9.574, 22.987], [9.074, 7.902, 24.118], [0.335, 5.466, 22.509], [2.022, 1.516, 20.106], [9.09, 2.56, 21.901], [7.404, 5.39, 18.826], [9.084, 4.476, 23.015], [3.779, 4.337, 19.158], [5.52, 7.913, 20.356], [7.325, 6.657, 24.245], [5.818, 7.006, 18.601], [7.376, 1.018, 21.71], [5.572, 1.51, 23.692], [8.324, 3.307, 16.353], [7.287, 6.218, 20.621], [7.289, 8.824, 20.769], [2.195, 9.809, 18.794], [2.83, 2.4, 15.12], [3.815, 0.174, 23.524], [7.316, 0.174, 23.536], [5.572, 7.91, 24.111], [0.333, 6.241, 20.521], [3.851, 3.56, 21.252], [8.673, 8.631, 16.302], [3.721, 8.854, 20.646], [3.827, 9.096, 24.828], [8.087, 5.438, 14.576], [9.075, 1.506, 23.708], [2.25, 8.725, 16.993], [9.237, 2.443, 17.926], [7.311, 0.216, 19.783], [3.835, 5.469, 22.508], [3.841, 6.112, 20.473], [2.074, 1.51, 23.69], [5.546, 9.781, 19.185], [2.063, 7.003, 22.311], [9.134, 7.902, 20.37], [3.906, 1.023, 21.701], [10.202, 5.977, 16.409], [9.127, 4.271, 18.851], [2.024, 2.538, 21.878], [5.585, 4.483, 23.005], [7.182, 5.997, 16.887], [0.314, 0.172, 23.535], [5.565, 7.002, 22.305], [3.824, 6.655, 24.248], [5.673, 1.651, 19.951], [0.32, 9.092, 24.836], [5.298, 3.261, 15.824], [5.614, 2.166, 17.46], [7.314, 9.095, 24.836], [9.146, 1.757, 19.878], [2.084, 4.48, 23.006], [0.325, 6.651, 24.254], [7.345, 3.564, 21.44], [7.34, 5.466, 22.507], [0.326, 3.543, 21.514], [0.176, 0.968, 17.708], [1.591, 7.236, 18.354], [5.574, 9.575, 22.976], [0.311, 5.486, 18.434], [9.055, 6.841, 18.691], [3.836, 0.476, 19.724], [0.39, 0.257, 19.7], [5.637, 2.534, 21.86], [2.071, 7.906, 24.116], [2.074, 10.495, 15.955], [5.951, 4.01, 18.645], [0.226, 0.988, 21.717], [9.077, 6.999, 22.31], [9.068, 9.57, 22.99], [2.069, 7.704, 20.309], [0.559, 3.382, 17.178], [7.445, 1.159, 17.833], [5.2, 6.631, 16.697], [9.326, 9.466, 12.747], [6.519, 7.628, 15.181], [8.617, 6.861, 15.855], [0.053, 4.648, 13.969], [8.969, 3.828, 14.653], [7.745, 0.832, 14.556], [4.856, 5.686, 15.06], [4.016, 4.009, 14.727], [9.762, 7.235, 13.99], [1.873, 4.497, 19.164], [0.493, 8.886, 20.674], [4.146, 8.223, 16.626], [5.653, 9.51, 13.939], [1.526, 7.684, 15.489], [10.412, 2.063, 14.951], [6.929, 9.958, 15.872], [1.229, 1.881, 16.155], [3.976, 5.476, 17.496], [2.392, 4.998, 15.116], [3.813, 2.273, 18.361], [1.15, 6.198, 14.385], [3.773, 0.071, 14.34], [9.09, 9.731, 19.343]]}, "structure_after_r2SCAN": {"cell_angstrom": [10.5, 10.5, 30.0], "elements": "Si O Si O O O O Si Si Si O Si Si O O O O O Si O O O Si Si O O Si O O Si Si O Si O O O O O Si O O Si O O O O O Si Si O O O O Si Si O O O O O O Si Si O O O O Si O Si O O O Hf Hf O Hf Hf O Hf Hf O O O O O O O O O Hf Hf Hf O O O O O O O Hf Hf Hf Hf O O O O Hf O O O Hf O O Hf O O O O O Hf O O O O O Hf O O O O Hf O Hf Hf Hf Hf O O O O O Hf O O Ta O O Ta O Ta O O Ta O O O O O O O Gd Ta O O O Ta Gd O", "tags": "11111001000011011001110101010110000100111000010100101100000111001011101122211121121121111122211112121112121211111212221211212212111211111211122111111111111111111111111111", "positions_angstrom": [[6.996, 5.279, 9.656], [8.486, 1.167, 11.973], [1.5, 4.126, 10.567], [5.246, 0.319, 16.164], [7.132, 0.871, 9.593], [4.228, 0.771, 6.111], [3.615, 0.023, 8.465], [9.879, 6.241, 10.181], [8.544, 1.323, 6.227], [1.654, 8.799, 6.731], [7.317, 7.693, 6.208], [6.32, 3.353, 6.263], [6.238, 7.824, 13.418], [7.277, 3.671, 9.694], [10.498, 6.438, 8.652], [2.341, 6.527, 12.705], [8.351, 5.73, 10.442], [3.289, 8.769, 6.562], [4.272, 9.977, 7.08], [5.015, 7.117, 12.621], [0.667, 0.553, 12.302], [7.59, 7.527, 12.562], [1.027, 1.058, 5.942], [6.435, 2.331, 9.306], [3.034, 5.487, 8.128], [5.101, 2.36, 10.283], [7.544, 6.204, 6.85], [9.914, 7.548, 11.138], [8.376, 9.32, 8.091], [4.724, 2.223, 11.84], [7.425, 1.583, 13.114], [3.107, 3.1, 7.237], [0.102, 6.146, 7.072], [7.594, 2.522, 5.678], [7.888, 10.376, 5.811], [7.757, 3.173, 13.193], [9.104, 5.886, 6.543], [1.35, 9.315, 8.273], [1.815, 1.392, 11.571], [9.62, 10.406, 10.16], [0.378, 5.205, 10.909], [2.081, 4.222, 7.772], [1.308, 1.248, 7.548], [0.946, 4.78, 6.765], [2.177, 1.953, 5.164], [1.392, 2.93, 11.624], [8.712, 1.345, 7.871], [3.508, 7.54, 12.081], [7.343, 9.203, 6.811], [6.665, 4.953, 6.27], [5.857, 1.379, 12.648], [1.139, 9.95, 5.684], [3.239, 9.027, 12.593], [3.771, 5.755, 9.676], [8.544, 0.18, 8.995], [5.803, 9.532, 7.203], [6.145, 2.661, 7.741], [0.892, 7.412, 6.422], [7.179, 6.339, 8.429], [4.458, 3.553, 12.727], [1.278, 3.628, 9.046], [9.68, 0.12, 11.796], [2.012, 0.276, 8.659], [4.918, 3.121, 5.426], [3.026, 4.651, 10.606], [10.025, 1.533, 5.582], [1.808, 0.869, 10.081], [9.19, 7.804, 12.579], [5.373, 5.437, 9.836], [3.613, 2.255, 5.937], [3.506, 7.183, 10.439], [3.369, 1.292, 12.111], [2.33, 9.235, 22.546], [9.336, 7.563, 23.676], [0.597, 5.127, 22.068], [2.27, 1.2, 19.712], [9.347, 2.238, 21.495], [7.66, 5.019, 18.452], [9.345, 4.137, 22.573], [4.037, 4.052, 18.778], [5.744, 7.656, 19.992], [7.586, 6.318, 23.804], [5.966, 6.688, 18.302], [7.614, 0.696, 21.298], [5.834, 1.171, 23.25], [8.47, 3.202, 16.216], [7.656, 5.907, 20.196], [7.563, 8.491, 20.368], [2.397, 9.523, 18.45], [2.963, 2.208, 14.883], [4.077, -0.164, 23.083], [7.578, -0.165, 23.095], [5.833, 7.572, 23.67], [0.512, 5.925, 20.072], [4.119, 3.236, 20.847], [8.935, 8.48, 16.053], [3.94, 8.551, 20.237], [4.088, 8.758, 24.386], [8.309, 5.337, 14.483], [9.336, 1.167, 23.266], [2.435, 8.482, 16.666], [9.458, 2.165, 17.619], [7.572, -0.118, 19.405], [4.097, 5.13, 22.066], [4.074, 5.798, 20.085], [2.335, 1.171, 23.248], [5.81, 9.463, 18.831], [2.325, 6.664, 21.869], [9.371, 7.55, 19.916], [4.178, 0.704, 21.274], [10.544, 5.672, 16.076], [9.402, 3.983, 18.588], [2.289, 2.22, 21.465], [5.847, 4.144, 22.563], [7.329, 5.749, 16.613], [0.576, -0.167, 23.093], [5.827, 6.663, 21.864], [4.086, 6.316, 23.807], [5.936, 1.333, 19.519], [0.582, 8.753, 24.395], [5.487, 2.983, 15.527], [5.88, 1.922, 17.158], [7.576, 8.756, 24.395], [9.374, 1.429, 19.518], [2.346, 4.141, 22.565], [0.587, 6.312, 23.813], [7.601, 3.234, 21.022], [7.601, 5.128, 22.066], [0.585, 3.205, 21.115], [0.378, 0.689, 17.397], [1.854, 6.917, 17.982], [5.835, 9.236, 22.534], [0.609, 5.108, 18.064], [9.247, 6.565, 18.09], [4.073, 0.213, 19.297], [0.634, -0.076, 19.336], [5.896, 2.205, 21.44], [2.332, 7.567, 23.675], [2.248, 10.28, 15.654], [6.187, 3.715, 18.351], [0.48, 0.664, 21.304], [9.339, 6.66, 21.868], [9.33, 9.231, 22.549], [2.318, 7.394, 19.91], [0.786, 3.126, 16.951], [7.704, 0.876, 17.499], [5.413, 6.409, 16.375], [9.331, 9.395, 12.758], [6.66, 7.468, 15.004], [8.909, 6.673, 15.846], [0.157, 4.436, 13.693], [9.068, 3.683, 14.45], [7.751, 0.93, 14.51], [5.089, 5.516, 14.7], [4.158, 3.884, 14.584], [9.92, 7.075, 13.836], [2.144, 4.196, 18.866], [0.718, 8.536, 20.268], [4.297, 7.965, 16.336], [5.92, 9.39, 13.701], [1.63, 7.526, 15.208], [10.476, 1.894, 14.758], [7.146, 9.776, 15.661], [1.395, 1.619, 15.856], [4.229, 5.07, 17.051], [2.513, 4.832, 14.922], [4.058, 2.038, 18.034], [1.244, 5.996, 14.158], [4.004, -0.025, 14.111], [9.343, 9.397, 18.954]]}, "run_times": ["melt and quench of 2 cells with the learned potential PET-MAD, 64 runs (170 atoms): 2,797 to 6,468 s each on 4 vCPUs (AMD EPYC, Intel Xeon).", "r²SCAN relaxation in VASP, 127 runs (170 atoms): 1,144 to 11,300 s each on 16 vCPUs (AMD EPYC, Intel Xeon).", "HSE06 single point in VASP, 4 runs (170 atoms): 1,618 to 2,633 s each on 16 vCPUs (AMD EPYC)."]}